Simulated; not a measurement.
{"formula": "Ba2ZnSi2O7", "space_group": "C2/c", "property": "spin–orbit splittings at the band edges", "method": {"name": "r²SCAN with spin–orbit coupling", "program": "dft", "known_error": "In our tests on 11 semiconductors with no atom heavier than tellurium, r²SCAN's split-off energies were typically 5% under the measured ones (in Carrier and Wei, arXiv:cond-mat/0403409), while its gaps are usually too narrow, and its spin splittings have had only one test against measurement (Sakano et al., arXiv:1205.3005)."}, "notes": ["The bands, and so the gap, were made self-consistent with spin–orbit coupling, with no atom moved.", "The crystal has an inversion, which with time reversal keeps every level twofold, so no band's spins are split.", "Coordinates of k are in the reciprocal axes of the conventional cell.", "The remaining notes are on the crystal's structure and ground state.", "The gap in r²SCAN is typically 20 to 30% too narrow, by our tests."], "structure": {"cell": {"a": 8.44, "b": 10.74, "c": 8.447, "beta": 111.06}, "sites": [["Ba", "8f", 0.2263, 0.0424, 0.4737], ["Zn", "4e", 0, 0.7416, 0.25], ["Si", "8f", 0.1141, 0.2817, 0.1371], ["O", "4e", 0, 0.3333, 0.25], ["O", "8f", 0.0285, 0.3524, 0.9555], ["O", "8f", 0.1093, 0.1323, 0.1322], ["O", "8f", 0.199, 0.1573, 0.7649]], "relaxed_in": "r²SCAN", "starting_structure": "a measured one from the Crystallography Open Database"}, "values": {"r²SCAN_gap_without_the_coupling_eV": 4.77, "r²SCAN_gap_with_the_coupling_eV": 4.77, "valence_top_at": "zone-boundary point k = (0, 1, 0)", "conduction_bottom_at": "Γ", "valence_spin_splitting_meV": 0, "valence_spin_splitting_coefficient_α_eV_Å": 0, "conduction_spin_splitting_meV": 0, "conduction_spin_splitting_coefficient_α_eV_Å": 0}, "ground_state": {"method": "r²SCAN", "program": "dft", "energy_above_hull_meV_per_atom": 0, "magnetic_order": "none"}, "notes_on_the_results": {"notes": ["Without the coupling, neither edge is a threefold level that lies clear of the other bands, so no split-off energy is given."]}, "run_times": {"this_property": ["r²SCAN+SOC single point with band energies (24 atoms, 30 k-points, with a search for the band edges): 7.2 min on 16 vCPUs (AMD EPYC)."]}}